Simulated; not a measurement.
{"formula": "B2AsP", "space_group": "P-4m2", "property": "point defect", "of": {"defect": "As on P's site"}, "method": {"name": "r²SCAN supercell at one k-point, searched from several starting structures in PBEsol, corrected for its size, and set against HSE06's band edges", "program": "VASP 6.6.1, with our DFT code for the band edges and the permittivity, and pydefect 0.10.1 for the correction"}, "notes": ["Charges from +2 to −2 were calculated, in a supercell of 68 atoms whose images lie 9.9 Å apart. There, at one mean-value k-point, away from Γ, VASP relaxed 15 defect structures with PBEsol, and then, with r²SCAN, the best at each charge that the defect held. A relaxation stops, often at its first step in the second functional, once it is predicted to gain under 4 meV more in the first or 8 meV in the second, and that gain is counted. One that runs out of steps may have up to 50 meV left. The size correction (after Kumagai and Oba) uses a static permittivity of 9.1 to 9.2 by axis.", "An electron that might trap itself beside it wasn't sought. Only the nearest neighbours are listed, so longer bonds may be left out.", "The remaining notes are on the crystal's structure and ground state.", "The gap in r²SCAN is typically 20 to 30% too narrow, by our tests."], "structure": {"cell": {"a": 3.293, "c": 4.661}, "sites": [["B", "2g", 0, 0.5, 0.2624], ["As", "1a", 0, 0, 0], ["P", "1c", 0.5, 0.5, 0.5]], "relaxed_in": "r²SCAN", "starting_structure": "a calculated one from the Alexandria database"}, "values": {"host_band_gap_eV": 1.8, "stable_charges": [0], "transition_levels": [], "formation_energy_with_fermi_level_at_valence_band_top_eV": {"0": 0.03}, "formation_energy_with_fermi_level_in_mid_gap_eV": 0.03, "growth_for_these_energies": {"favours_the_defect": "most", "chemical_potentials_from_elements_at_0_K_eV": {"As": 0.0, "P": -0.71}, "in_equilibrium_with": ["the phases into which the crystal would decompose, in its place", "elemental As", "solid BP from the Materials Project", "solid B₆P from the Materials Project"]}}, "ground_state": {"method": "r²SCAN", "program": "our DFT code", "energy_above_hull_meV_per_atom": 29, "magnetic_order": "none"}, "notes_on_the_results": {"notes": ["Aligned by the mean electrostatic potential, HSE06's valence-band top lies 0.34 eV below r²SCAN's, and its conduction-band bottom 0.16 eV above r²SCAN's, whose gap is 1.31 eV with the supercell's settings. Unless it is said below, a deep level stays put while those edges move, so its depth changes by that edge's shift.", "The defect is neutral at every Fermi level, with no level in the gap.", "At a charge of 0, it has 4 B at 2.06 Å, where P had 4 B at 1.98 Å.", "These energies put the crystal 29 meV per atom above its competing phases of other formulas, which is within the functional's error, so it is taken as level with them, which narrows the chemical potentials' range or fixes them."], "on_the_method": {"known_error": "This sort of defect wasn't checked systematically, but donors' levels deeper than 0.1 eV were 0.4 eV from measured ones on average, and anion vacancies' 0.6 eV; formation energies were 0.5 eV off for Schottky and Frenkel pairs, nearly all in halides, and a like calculation of neutral oxygen vacancies was 0.8 eV off."}}, "run_times": {"this_property": ["Our DFT code, r²SCAN single point (4 atoms, 245 k-points): 5 s on 4 vCPUs (Intel Xeon).", "Our DFT code, HSE06 single point with band energies (4 atoms, 256 k-points, bands at 3 k-points): 16 s on 16 vCPUs (Intel Xeon).", "Our DFT code, r²SCAN single point with band energies (4 atoms, 567 k-points, bands at 4 k-points): 7 s on 4 vCPUs (Intel Xeon).", "Our DFT code, r²SCAN DFPT Γ-point phonons, permittivity and Born charges with their ground state (4 atoms, 490 k-points, 1,690-point k-mesh for the density and further k-points of its own for the field's response): 53 s on 4 vCPUs (AMD EPYC).", "pydefect, finite-size charge corrections, 12 runs: 2 to 3 s each on 4 vCPUs (AMD EPYC), summing to 31 s.", "Its runs, timed or not, include those on the perfect crystal, and any on an element, but not those behind its hull of competing phases."]}}